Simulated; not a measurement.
{"formula": "Sr2AlSbTe5", "space_group": "Cmc2_1", "property": "lattice thermal conductivity", "of": {"temperature_K": 600}, "method": {"name": "the phonons' Boltzmann equation with three-phonon, four-phonon and isotope scattering, and wave-like tunnelling between branches, on forces from r²SCAN+rVV10", "program": "The DFT code, phono3py 4.13 and FourPhonon 1.3, with our own scripts for the force constants", "known_error": "In our tests near 300 K, some in PBEsol, crystals that were too anharmonic for this method or had imaginary modes came out at 0.3 to 4 times the measured value."}, "notes": ["The crystal is taken as perfectly ordered, and any mixing of its elements on one kind of site, as in a solid solution, would usually lower the conductivity, and greatly if their masses differ widely.", "An element's sites are numbered in the order in which the structure lists them.", "Wavevectors q are in the reciprocal axes of the conventional cell.", "The values leave out spin–orbit coupling.", "The remaining notes are on the crystal's structure and ground state.", "The gap in r²SCAN+rVV10 is typically 20 to 30% too narrow, by our tests."], "caution": "Some of these results are doubtful; see the notes after them.", "structure": {"cell": {"a": 4.372, "b": 19.714, "c": 13.8}, "sites": [["Sr", "4a", 0, 0.1125, 0], ["Sr", "4a", 0, 0.1264, 0.3609], ["Al", "4a", 0, 0.4395, 0.2542], ["Sb", "4a", 0, 0.2086, 0.656], ["Te", "4a", 0, 0.0403, 0.646], ["Te", "4a", 0, 0.2843, 0.0069], ["Te", "4a", 0, 0.3129, 0.3184], ["Te", "4a", 0, 0.3545, 0.6786], ["Te", "4a", 0, 0.4952, 0.9157]], "relaxed_in": "r²SCAN+rVV10", "starting_structure": "a calculated one from the Alexandria database"}, "values": {"conductivity_W_per_m_K": null}, "ground_state": {"method": "r²SCAN+rVV10", "program": "dft", "energy_above_hull_meV_per_atom": 20, "magnetic_order": "none"}, "notes_on_the_results": {"notes": ["The conductivity isn't settled, since in displacements as large as thermal motion's at 600 K the cubic forces are 30.1% of the harmonic ones, and we trust force constants of the lattice at rest only up to 30%. Its phonons' widths are on average 5.3% of their frequencies. The fitted force constants give no imaginary phonon.", "The solution itself came to 0.56 W/(m K), as a mean over directions. That and the figures below may be far off, and count as no values. In our tests, crystals that were too anharmonic mostly came out at 0.4 to 0.9 times their measured conductivities, but CuI at 4 times. The force constants were fitted to the forces in 78 randomly displaced supercells, with Born charges found by perturbation theory with r²SCAN.", "By direction, the solution came to 0.89 W/(m K) along a, 0.34 along b and 0.43 along c.", "The heat capacity is 1.24 MJ/(m³ K). In displacements as large as classical thermal motion's, the cubic forces are 30% of the harmonic ones. The strongest bonds set that figure, which says little of a loosely held atom. Over all the modes, most of which carry little heat, the phonons' widths are on average 5.3% of their frequencies. Four-phonon collisions make 18% of the scattering of those that carry the heat.", "Half of the heat is carried by phonons below 32 cm⁻¹, and nine tenths below 100, in a spectrum that reaches 353 and whose widest gap runs from 161 to 256. Half is carried by free paths of over 5.7 nm, in modes that hold 1.4% of the heat capacity. Half is carried by phonons that are faster than 1.5 km/s, and half by those that live longer than 3.6 ps. These medians follow whichever modes still carry the heat, so more scattering can raise them. Those figures are of the mean over directions. In the worst one, half of the heat is carried by modes that hold 0.21% of the heat capacity, and the carriers' velocities have a median component that way of 1.1 km/s, and their lifetimes a median of 5.5 ps. In the best, those are 1.7%, 1.1 km/s and 2.8 ps.", "By frequency, in steps of 20 cm⁻¹ from zero, the shares of the heat are 27, 34, 15, 9, 5, 3, 2 and 1%, with 4% above 160. By branch, counted from the lowest at each wavevector, the first 6 carry 21, 18, 12, 11, 3 and 4%, and the other 48 together 32%.", "These are the 8 modes with the largest shares of the heat on this mesh of 390 wavevectors, each with its number of equivalent wavevectors, its frequency, speed and lifetime, and their joint share: branch 1 at q = (1/13, 0, 1/5), ×4, 13 cm⁻¹, 1.9 km/s, 30 ps, 3.4%; branch 3 at q = (0, 0, 1/5), ×2, 14 cm⁻¹, 2.8 km/s, 16 ps, 2.0%; branch 2 at q = (0, 1/3, 0), ×2, 11 cm⁻¹, 1.8 km/s, 28 ps, 1.9%; branch 3 at q = (0, 1/3, 1/5), ×4, 23 cm⁻¹, 2.7 km/s, 8.0 ps, 1.9%; branch 2 at q = (1/13, 1/3, 1/5), ×8, 18 cm⁻¹, 1.8 km/s, 10 ps, 1.9%; branch 1 at q = (1/13, 0, 0), ×2, 11 cm⁻¹, 1.9 km/s, 22 ps, 1.7%; branch 4 at q = (1/13, 1/3, 1/5), ×8, 32 cm⁻¹, 2.7 km/s, 3.8 ps, 1.7%; branch 1 at q = (1/13, 1/3, 1/5), ×8, 16 cm⁻¹, 1.8 km/s, 8.2 ps, 1.6%. The modes nearest Γ also stand for the longer waves that the mesh misses, so their shares, and those of the lowest frequencies, depend on the mesh. The four-phonon rates are sampled at random, so the lifetime and share of a mode that is scattered mostly that way can be far off.", "It would be 16% higher without four-phonon scattering, the same with one isotope of each element, and 1% lower by relaxation times, which treat every collision as resisting the flow. Tunnelling between modes gives 37% of it, or 0.21 W/(m K), which is left out of the shares of the heat above. Our own correction for the longest sound waves, which phono3py's mesh samples poorly, gives 7% of the conductivity. In grains of 100 nm, whose walls scatter every phonon, it is 0.52 W/(m K), or 93% as much. That includes 0.21 W/(m K) of tunnelling, which was calculated again with the walls' scattering added to the modes' widths. Of the heat in those grains, tunnelling aside, half is carried below 35 cm⁻¹ and nine tenths below 107, and the lowest three branches carry 47%. With tunnelling, the conductivity within such a grain is 0.84 W/(m K) along a, 0.32 along b and 0.40 along c. Tunnelling isn't calculated again for the mean values without four-phonon scattering and with one isotope of each element, but is held at 0.21 W/(m K).", "By the fitted force constants, the lowest optical mode at Γ is 21 cm⁻¹, with 72% of its kinetic energy on Te (36% on Te1 and 13% on Te5), 13% on Sr and 12% on Sb; and the lowest mode of the waves that double the cell, at q = (0, 0, 1/2), is 19 cm⁻¹, moving the atoms mostly along b, with 68% of its kinetic energy on Te (19% on Te1 and 15% on Te4), 16% on Sr and 13% on Sb. Under 40 cm⁻¹ the fit can be off by tens of cm⁻¹, and can hide a weak instability. A mode can be low because its atoms are heavy, so these shares needn't show which atom is held most loosely.", "At 600 K its phonons are strongly damped. Heat then also shifts their frequencies, which is left out, and can change the value by a third or more.", "A separate calculation of its harmonic spectrum, by frozen waves, found no imaginary mode at its own wavevectors."]}, "run_times": {"this_property": ["Drawing of randomly displaced supercells: 1 s on 4 vCPUs (Intel Xeon).", "r²SCAN+rVV10 single point, 82 runs: from 9 s (54 atoms, 4 k-points) to 2.6 min (90 atoms, 4 k-points) on 16 vCPUs, summing to 59 min.", "r²SCAN DFPT permittivity and Born charges with their ground state (18 atoms, 24 k-points, 162-point k-mesh for the density and further k-points of its own for the field's response): 4.6 min on 16 vCPUs (Intel Xeon).", "phono3py and FourPhonon, phonon Boltzmann transport with three-phonon scattering and randomly sampled four-phonon processes, after a fit of force constants to given forces (18 atoms, 390 three-phonon q-points): 5.3 min on 16 vCPUs (AMD EPYC).", "Together these used 18 vCPU-hours."]}}